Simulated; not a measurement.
{"material": "P6/mmm YB₂(10-11) on Pm-3m ScRh₃(111)", "family": "joints between two conductors", "design": {"substrate": "ScRh3", "film": "YB2", "fit": 1}, "method": "One abrupt interface between two stoichiometric slabs in vacuum, at 0 K, with the film strained to the substrate. Indices are on the axes of each space group's standard setting. Each crystal was relaxed beforehand in r²SCAN+rVV10 in VASP. The learned potential PET-MAD ranked its faces and endings, and with D3 chose the arrangement, and but for magnetic metals and some other magnets set the film's thinning and inner displacements and each slab's far face, which DFT holds as they are. r²SCAN+rVV10 in our DFT code (PAW, 480 eV, dipole correction) relaxed up to 6 Å on each side of the interface, and the same atoms of each slab alone, for up to three pairs of endings. The values are those of the pair with the highest work of separation less the cost of its two cuts, which is the potential's less what the bare slabs gain in DFT.", "check_against_measurements": {"summary": "The works were compared with published values for 30 pairs. The 6 pairs of solid elements, whose values rest on estimated surface energies, were 0.27 J/m² off (root mean square), but the 24 of a metal on a carbide, nitride or boride, mostly measured as liquid drops and then raised by 28% (the median by which the solid metals' calculated surface energies exceed their liquids' measured surface tensions), were 1.3 J/m² too high on average, and their differences hardly beat predicting none (1.15 against 1.26 J/m²). The work functions of 41 faces, nearly all of elements, were 0.31 eV off, and 0.11 eV too low on average. Works between other compounds, and the distance, are unchecked. About a fifth of the library was added after this comparison: most of its magnets, ordered alloys and semimetals, every crystal of over 24 atoms, and those with Pr, Nd or a noble gas.", "properties": {"work of separation": {"bar": "missed, with an error in a change of 1.18 J/m², against a bar of 0.45 and 1.44 for predicting no change", "least_change_taken_as_resolved": "1.45 J/m²"}, "contact potential": {"bar": "missed, with an error in a change of 0.41 eV, against a bar of 0.30 and 0.82 for predicting no change", "least_change_taken_as_resolved": "0.45 eV"}}}, "warnings": ["Nothing tests how far the two crystals would react in time, or whether this interface could be grown. Other faces, endings or oxygen contents can give very different values."], "substrate": {"formula": "ScRh3", "space_group": "Pm-3m", "lattice_lengths_A": [3.891, 3.891, 3.891], "face": "(111)", "cells_in_the_ending": 1, "outer_planes_before_relaxing": "ScRh₃, ScRh₃ at 2.2 Å", "on_the_relaxed_bare_face": "each element's outermost atom lies at a depth of 0.0 Å for Sc and 0.1 Å for Rh", "bare_work_function_eV": 4.32}, "film": {"formula": "YB2", "space_group": "P6/mmm", "lattice_lengths_A": [3.296, 3.296, 3.86], "face": "(10-11)", "cells_in_the_ending": 1, "outer_planes_before_relaxing": "B, Y at 0.4 Å, B at 0.8 Å, B at 2.3 Å", "on_the_relaxed_bare_face": "each element's outermost atom lies at a depth of 0.0 Å for Y and 0.0 Å for B", "note": "The lattice lengths are the unstrained crystal's, and the bare levels the strained film's.", "bare_work_function_eV": 3.31}, "fit": "5 cells of YB₂(10-11) on 3 of ScRh₃(111), with [4-51-3] along [1-21], in 78.7 Å² and 162 atoms; the film is strained by +0.2% and −0.7% in the plane and +0.2% along its normal", "values": {"work_of_separation_J_per_m2": 3.58, "shortest_distance_across_A": 2.14, "contact_potential_eV": -1.01}, "standard_errors": {}, "definitions": {"work_of_separation_J_per_m2": "The energy to part the interface into two relaxed slabs, with the film still strained.", "shortest_distance_across_A": "The shortest distance between an atom of the substrate and one of the film.", "contact_potential_eV": "The film's work function less the substrate's, on the bare faces that join."}, "search": ["the learned potential PET-MAD, with D3's dispersion, relaxed 32 placings, and has a work of separation of 3.97 J/m² for this one", "ScRh₃ ends, before relaxing and in one cell of its face, in ScRh₃, ScRh₃ at 2.2 Å", "YB₂ ends, before relaxing and in one cell of its face, in B, Y at 0.4 Å, B at 0.8 Å, B at 2.3 Å"], "other_endings": [], "bonding": "shortest distance across 2.14 Å (B–Rh, the film's atom first); contacts within 1.17 times their covalent radii and 0.7 Å of both atoms' shortest: B–Rh 12.7 per nm² at 2.14–2.61 Å, B–Sc 7.6 per nm² at 2.52–2.80 Å, Y–Rh 14.0 per nm² at 2.60–3.05 Å, Y–Sc 3.8 per nm² at 3.05–3.21 Å", "structure": {"cell_A": [[0.0, 9.531, 0.0], [-8.254, -4.765, 0.0], [0.0, 0.0, 38.4]], "symbols": "Sc Rh Rh Rh Sc Rh Rh Rh Sc Rh Rh Rh Sc Rh Rh Rh Sc Rh Rh Rh Sc Rh Rh Rh Sc Rh Rh Rh Sc Rh Rh Rh Sc Rh Rh Rh Sc Rh Rh Rh Sc Rh Rh Rh Sc Rh Rh Rh Sc Rh Rh Rh Sc Rh Rh Rh Sc Rh Rh Rh Sc Rh Rh Rh Sc Rh Rh Rh Sc Rh Rh Rh B Y B B Y B B Y B B Y B B Y B B Y B B Y B B Y B B Y B B Y B B Y B B Y B B Y B B Y B B Y B B Y B B Y B B Y B B Y B B Y B B Y B B Y B B Y B B Y B B Y B B Y B B Y B B Y B B Y B B Y B", "substrate_atoms": 72, "positions_from_the_learned_potential_A": [[-2.75, 1.59, 6.64], [-6.87, 3.97, 6.72], [-5.5, 1.6, 6.72], [-4.13, 3.97, 6.72], [-5.5, 3.18, 8.92], [-1.39, 0.8, 8.88], [-2.75, 3.16, 8.88], [-4.12, 0.8, 8.88], [-0.0, -0.0, 11.12], [-4.13, 2.38, 11.12], [-2.75, -0.0, 11.12], [-6.88, 2.38, 11.12], [-2.75, 1.58, 13.36], [-6.86, 3.97, 13.39], [-5.5, 1.59, 13.4], [-4.14, 3.95, 13.36], [-5.54, 3.14, 15.71], [-1.4, 0.83, 15.65], [-2.8, 3.13, 15.6], [-4.13, 0.77, 15.6], [-5.38, -0.14, 17.82], [-4.14, 2.2, 17.93], [-2.71, -0.19, 17.81], [-1.47, 2.47, 18.04], [-5.5, -3.18, 6.64], [-1.37, 3.97, 6.72], [-8.25, -3.17, 6.72], [-6.88, -0.8, 6.72], [-0.0, 3.18, 8.92], [-4.14, 5.57, 8.88], [-5.5, -1.6, 8.88], [-6.87, -3.96, 8.88], [-2.75, 4.77, 11.12], [-6.88, -2.38, 11.12], [-5.5, 4.77, 11.12], [-1.38, 2.38, 11.12], [-5.52, -3.16, 13.34], [-1.38, 3.96, 13.35], [-0.0, 1.58, 13.38], [-6.88, -0.78, 13.4], [-0.05, 3.18, 15.61], [-4.2, 5.53, 15.55], [-5.51, -1.63, 15.62], [-6.88, -3.96, 15.61], [-0.0, 0.15, 17.87], [-7.02, -2.26, 17.87], [-5.62, 4.76, 17.93], [-4.11, 7.05, 17.89], [-8.25, 1.59, 6.64], [-4.12, -0.79, 6.72], [-2.75, 6.36, 6.72], [-1.38, -0.8, 6.72], [-2.75, -1.58, 8.92], [-6.89, 0.8, 8.88], [-0.0, 7.93, 8.88], [-1.36, 5.57, 8.88], [-5.5, 0.0, 11.12], [-1.38, 7.15, 11.12], [0.0, 4.77, 11.12], [-4.13, 7.15, 11.12], [-8.23, 1.6, 13.36], [-4.14, -0.79, 13.36], [-2.75, 6.34, 13.33], [-1.36, 8.74, 13.38], [-2.8, -1.6, 15.52], [-6.9, 0.8, 15.72], [-8.23, 3.2, 15.62], [-1.39, 5.55, 15.5], [-2.83, 4.79, 17.63], [-1.35, 7.16, 17.62], [-0.16, 4.86, 17.81], [-6.84, 2.31, 18.34], [-8.0, -2.27, 31.72], [-2.4, 2.87, 31.76], [-0.09, 4.2, 31.25], [-2.33, 1.0, 29.71], [-0.06, 2.32, 29.27], [-2.69, 2.7, 28.98], [-1.72, 3.26, 27.4], [-7.66, -0.17, 27.03], [-0.4, 2.12, 26.65], [-7.68, -2.09, 25.11], [-2.08, 3.06, 24.73], [-8.02, -0.38, 24.36], [-2.1, 1.13, 22.84], [-8.04, -2.31, 22.41], [-2.45, 2.83, 22.07], [-1.44, 3.41, 20.48], [-2.48, 0.98, 20.15], [-0.16, 2.15, 19.76], [-1.39, 5.35, 31.72], [-4.05, 5.73, 31.76], [-1.74, 7.06, 31.25], [-3.98, 3.86, 29.71], [-1.71, 5.17, 29.27], [-4.34, 5.56, 28.98], [-3.37, 6.12, 27.4], [-1.06, 7.46, 27.03], [-2.05, 4.98, 26.65], [-1.08, 5.54, 25.11], [-3.73, 5.92, 24.73], [-1.43, 7.25, 24.35], [-3.74, 4.0, 22.83], [-1.44, 5.33, 22.46], [-4.1, 5.7, 22.05], [-3.06, 6.26, 20.43], [-4.1, 3.79, 20.17], [-1.78, 5.08, 19.95], [-4.7, 1.54, 31.72], [-7.35, 1.92, 31.76], [-5.04, 3.25, 31.25], [-7.28, 0.05, 29.71], [-5.01, 1.36, 29.27], [-7.64, 1.75, 28.98], [-6.67, 2.31, 27.4], [-4.36, 3.64, 27.03], [-5.35, 1.16, 26.65], [-4.38, 1.72, 25.11], [-7.03, 2.1, 24.73], [-4.72, 3.44, 24.35], [-7.06, 0.18, 22.85], [-4.75, 1.52, 22.46], [-7.4, 1.9, 22.1], [-6.42, 2.47, 20.6], [-7.39, -0.02, 20.2], [-5.2, 1.38, 19.85], [-3.04, -1.32, 31.72], [-5.7, -0.94, 31.76], [-3.39, 0.39, 31.25], [-5.63, -2.81, 29.71], [-3.36, -1.5, 29.27], [-5.99, -1.11, 28.98], [-5.02, -0.55, 27.4], [-2.71, 0.78, 27.03], [-3.7, -1.7, 26.65], [-2.73, -1.13, 25.11], [-5.38, -0.76, 24.73], [-3.07, 0.57, 24.35], [-5.39, -2.67, 22.82], [-3.1, -1.34, 22.39], [-5.74, -0.96, 22.08], [-4.8, -0.35, 20.55], [-5.73, -2.9, 20.12], [-3.56, -1.47, 19.72], [-6.35, 4.4, 31.72], [-0.75, 0.01, 31.76], [-6.69, -3.42, 31.25], [-0.68, 7.67, 29.71], [-6.66, 4.22, 29.27], [-1.04, -0.16, 28.98], [-0.07, 0.4, 27.4], [-6.01, -3.03, 27.03], [-7.01, 4.02, 26.65], [-6.03, 4.58, 25.11], [-0.42, 0.2, 24.73], [-6.37, -3.23, 24.35], [-0.46, 7.8, 22.84], [-6.4, 4.38, 22.45], [-0.79, -0.02, 22.07], [-8.08, -4.27, 20.55], [-0.79, 7.59, 20.15], [-6.78, 4.09, 19.83]], "relaxed_positions_A": [[-2.75, 1.59, 6.64], [-6.87, 3.97, 6.72], [-5.5, 1.6, 6.72], [-4.13, 3.97, 6.72], [-5.5, 3.18, 8.92], [-1.39, 0.8, 8.88], [-2.75, 3.16, 8.88], [-4.12, 0.8, 8.88], [0.0, 0.0, 11.12], [-4.13, 2.38, 11.12], [-2.75, 0.0, 11.12], [-6.88, 2.38, 11.12], [-2.74, 1.58, 13.36], [-6.85, 3.97, 13.4], [-5.5, 1.61, 13.41], [-4.16, 3.95, 13.37], [-5.55, 3.15, 15.74], [-1.38, 0.84, 15.66], [-2.8, 3.14, 15.59], [-4.14, 0.8, 15.6], [-5.38, -0.11, 17.82], [-4.11, 2.21, 17.92], [-2.69, -0.16, 17.81], [-1.46, 2.5, 18.05], [-5.5, -3.18, 6.64], [-1.37, 3.97, 6.72], [-8.25, -3.17, 6.72], [-6.88, -0.8, 6.72], [-0.0, 3.18, 8.92], [-4.14, 5.57, 8.88], [-5.5, -1.6, 8.88], [-6.87, -3.96, 8.88], [-2.75, 4.77, 11.12], [-6.88, -2.38, 11.12], [-5.5, 4.77, 11.12], [-1.38, 2.38, 11.12], [-5.51, -3.16, 13.34], [-1.37, 3.97, 13.36], [0.0, 1.6, 13.38], [-6.88, -0.79, 13.4], [-0.03, 3.17, 15.61], [-4.2, 5.53, 15.54], [-5.51, -1.61, 15.62], [-6.89, -3.96, 15.61], [0.03, 0.15, 17.87], [-7.0, -2.26, 17.87], [-5.59, 4.79, 17.93], [-4.08, 7.05, 17.91], [-8.25, 1.59, 6.64], [-4.12, -0.79, 6.72], [-2.75, 6.36, 6.72], [-1.38, -0.8, 6.72], [-2.75, -1.58, 8.92], [-6.89, 0.8, 8.88], [-0.0, 7.93, 8.88], [-1.36, 5.57, 8.88], [-5.5, 0.0, 11.12], [-1.38, 7.15, 11.12], [0.0, 4.77, 11.12], [-4.13, 7.15, 11.12], [-8.22, 1.6, 13.36], [-4.13, -0.78, 13.36], [-2.75, 6.35, 13.34], [-1.36, 8.74, 13.38], [-2.8, -1.59, 15.53], [-6.88, 0.79, 15.71], [-8.24, 3.23, 15.62], [-1.38, 5.56, 15.51], [-2.81, 4.79, 17.6], [-1.35, 7.17, 17.62], [-0.14, 4.86, 17.81], [-6.84, 2.32, 18.31], [-7.99, -2.28, 31.72], [-2.39, 2.86, 31.76], [-0.08, 4.19, 31.24], [-2.32, 0.99, 29.71], [-0.05, 2.31, 29.27], [-2.68, 2.69, 28.98], [-1.71, 3.25, 27.4], [-7.65, -0.18, 27.03], [-0.39, 2.11, 26.64], [-7.68, -2.1, 25.11], [-2.07, 3.05, 24.73], [-8.01, -0.39, 24.35], [-2.1, 1.12, 22.84], [-8.05, -2.33, 22.42], [-2.44, 2.81, 22.07], [-1.44, 3.41, 20.51], [-2.45, 0.96, 20.15], [-0.14, 2.17, 19.77], [-1.39, 5.35, 31.72], [-4.04, 5.72, 31.76], [-1.73, 7.05, 31.24], [-3.98, 3.85, 29.71], [-1.7, 5.17, 29.27], [-4.33, 5.55, 28.98], [-3.36, 6.11, 27.4], [-1.05, 7.45, 27.03], [-2.05, 4.97, 26.64], [-1.07, 5.53, 25.11], [-3.72, 5.91, 24.73], [-1.42, 7.25, 24.35], [-3.75, 3.99, 22.83], [-1.44, 5.31, 22.46], [-4.1, 5.69, 22.06], [-3.06, 6.24, 20.44], [-4.09, 3.78, 20.18], [-1.77, 5.06, 19.96], [-4.69, 1.53, 31.72], [-7.34, 1.91, 31.76], [-5.03, 3.24, 31.24], [-7.28, 0.04, 29.71], [-5.0, 1.35, 29.27], [-7.64, 1.74, 28.98], [-6.66, 2.3, 27.4], [-4.35, 3.64, 27.03], [-5.35, 1.16, 26.64], [-4.37, 1.72, 25.11], [-7.02, 2.1, 24.73], [-4.71, 3.43, 24.35], [-7.05, 0.16, 22.86], [-4.75, 1.5, 22.46], [-7.41, 1.88, 22.08], [-6.4, 2.47, 20.59], [-7.39, -0.01, 20.21], [-5.19, 1.38, 19.84], [-3.04, -1.32, 31.72], [-5.69, -0.95, 31.76], [-3.38, 0.38, 31.24], [-5.63, -2.82, 29.71], [-3.35, -1.5, 29.27], [-5.98, -1.12, 28.98], [-5.01, -0.56, 27.4], [-2.7, 0.78, 27.03], [-3.7, -1.7, 26.64], [-2.72, -1.14, 25.11], [-5.37, -0.76, 24.73], [-3.06, 0.56, 24.35], [-5.39, -2.68, 22.82], [-3.11, -1.36, 22.39], [-5.74, -0.98, 22.07], [-4.8, -0.36, 20.54], [-5.73, -2.89, 20.13], [-3.53, -1.49, 19.72], [-6.34, 4.39, 31.72], [-0.74, 0.01, 31.76], [-6.69, -3.43, 31.24], [-0.67, 7.67, 29.71], [-6.65, 4.21, 29.27], [-1.03, -0.16, 28.98], [-0.06, 0.39, 27.4], [-6.0, -3.04, 27.03], [-7.0, 4.01, 26.64], [-6.02, 4.58, 25.11], [-0.42, 0.19, 24.73], [-6.36, -3.24, 24.35], [-0.46, 7.8, 22.85], [-6.4, 4.36, 22.45], [-0.8, -0.04, 22.06], [-8.07, -4.28, 20.55], [-0.77, 7.55, 20.15], [-6.75, 4.09, 19.83]], "largest_force_eV_per_A": 0.034}, "run_times": ["structure search with the learned potential PET-MAD and D3 (162 atoms): 221 s on 16 vCPUs (Intel Xeon).", "r²SCAN+rVV10 relaxation of a slab in our DFT code, 3 runs (72 to 162 atoms): 49 to 299 s each on 16 vCPUs (Intel Xeon).", "r²SCAN+rVV10 single point of a slab in our DFT code, 3 runs (72 to 162 atoms): 74 to 303 s each on 16 vCPUs (Intel Xeon)."]}